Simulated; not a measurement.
{"formula": "Sn4TeSe3", "space_group": "Pm", "property": "optical response and colour of a metal", "method": {"name": "r²SCAN+rVV10", "program": "dft", "known_error": "In our tests on 21 metals, its reflectance near 633 nm missed the measured one by 4 percentage points in the median, but by 19 to 28 in copper, TiN and AuAl₂, and in an earlier test by 38 in VN."}, "notes": ["The spectrum is that of independent particles, without local fields or spin–orbit coupling. The free electrons' damping isn't calculated, but taken as 0.1 eV. The transitions between bands are smeared by 0.1 eV, and their lifetimes, which would smooth peaks and dips, are left out.", "A reflectance is a flat surface's at normal incidence, and the colour is that of its mirror reflection in daylight. They and ε are means over polarisations. The film is free-standing and has that mean ε, and the sunlight is AM1.5G. The sphere is far smaller than the wavelength, and a value for a range is a mean over photon energy."], "caution": "Some of these results are doubtful; see the notes after them.", "structure": {"cell": {"a": 7.427, "b": 4.283, "c": 7.551, "beta": 109.25}, "sites": [["Sn", "1a", 0, 0, 0], ["Sn", "1a", 0.4896, 0, 0.5107], ["Sn", "1b", 0.0229, 0.5, 0.5196], ["Sn", "1b", 0.5017, 0.5, 0.9975], ["Te", "1a", 0.7572, 0, 0.2783], ["Se", "1a", 0.2581, 0, 0.7799], ["Se", "1b", 0.2596, 0.5, 0.2904], ["Se", "1b", 0.7598, 0.5, 0.7889]], "relaxed_in": "r²SCAN+rVV10", "starting_structure": "a calculated one from the Alexandria database"}, "values": {"unscreened_plasma_energy_of_free_electrons_eV": null, "polarisation_of_plasmon_and_onset": "none, as they are those of the mean ε", "lowest_plasmon_eV": null, "interband_onset_eV": null, "reflectance_percent": {"450 nm": 62, "550 nm": 65, "633 nm": 64, "650 nm": 63}, "permittivity_at_633_nm": {"ε1": 11, "ε2": 48}, "interband_ε2": {"0.5 eV": 12, "0.75 eV": 13, "1 eV": 20, "1.25 eV": 26, "1.5 eV": 32, "2 eV": 48, "3 eV": 20, "5 eV": 4.3}, "colour_CIELAB": {"L*": 84, "a*": -1, "b*": 2, "C*": 2}, "sunlight_absorbed_by_an_opaque_piece_percent": 40, "daylight_through_a_10_nm_film_percent": 10, "width_of_hyperbolic_range_eV": 0.0, "absorption_of_a_small_sphere_in_water_um2_per_um3": {"400 to 700 nm": 9.1, "700 to 1350 nm": 1.9}, "mean_interband_ε2_from_800_to_2500_nm": 21}, "ground_state": {"method": "r²SCAN+rVV10", "program": "dft", "energy_above_hull_meV_per_atom": 41, "magnetic_order": "none"}, "notes_on_the_results": {"notes": ["In this method it is a semimetal, whose few free carriers depend on how the Fermi level is smeared. Their plasma energy comes out about 0.4 eV (0.5 at 49° from a, 0.3 along b and 0.3 at 30° from c), which is too rough to count as a value, and the plasmon gets none either.", "Up to 8 eV, the mean ε₂ of the transitions between bands has local peaks of 48 at 2.0 eV and 4.9 at 6.8 eV. It is already over 1 at 0.3 eV, the lowest energy that is looked at, so no onset is given.", "At 633 nm, depending on the polarisation, the reflectance runs from 63 to 65%, a contrast of 3 points by the unrounded values.", "The absorption of a small sphere of it in water has no strong, clear peak between 0.5 and 5 eV, but rises to 121 μm² per μm³ by 5 eV. The sphere's plasmon needs ε₁ near −3.5 and a small ε₂.", "From 2.04 eV to 2.14 eV, ε₁ is negative for one polarisation and positive for another. But to count as hyperbolic it has to be larger in size than ε₂ in both, and no such range is 0.05 eV wide. Within that stretch it comes nearest at 2.11 eV, where ε is −2.6 + 40i at 13° from a and 2.8 + 45i at 33° from c.", "The remaining notes are on the crystal's structure and ground state.", "Another structure of this formula, one from the Materials Project in space group Pm too but with its atoms arranged differently, lies 27 meV per atom below the crystal.", "The ground state's bands, in r²SCAN+rVV10, touch or overlap only slightly, and that functional can close a real gap."]}, "run_times": {"this_property": ["r²SCAN+rVV10 single point with independent-particle optics (8 atoms, 128 k-points, 62 empty bands): 24 min on 16 vCPUs (AMD EPYC)."]}}